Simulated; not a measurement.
{"formula": "Ti3Pd2Al3", "space_group": "Immm", "property": "relaxed structure and formation energy", "method": {"name": "r²SCAN", "program": "dft", "known_error": "On alloys and other crystals with few anions or none in our tests, it missed measured formation enthalpies by 0.05 eV per atom and volumes by 1.5% on average. Its competing phases and elements may have used any of our builds. Put on one zero, their energies agreed within 0.13 meV per atom in nine of ten, but about one magnetic run in fifty ended in another state."}, "notes": ["A learned potential took the relaxation's first steps, and DFT finished it. No distortion of lower symmetry was looked for, except any that an order of spins or orbitals brings, so the crystal may be unstable against one.", "The hull is built from a list of measured and predicted phases of these elements, in the same method. Most of those were relaxed by a learned potential and then loosely by DFT, which in a few left the potential's cell as it was.", "In our tests the cohesive energies of 22 transition metals missed by 0.4 eV per atom on average, and a compound carries its elements' errors in proportion.", "The states at the Fermi level are averaged over about 0.1 eV.", "A label such as Ti1 counts that element's sites, in the structure's order.", "The formation energy is relative to ω-Ti (lower in r²SCAN than its usual form), fcc Pd (ferromagnetic in r²SCAN, unlike the real metal; the moments lower that metal by about 10 meV per Pd atom) and fcc Al.", "Our list of phases has no other structure of this formula, so none was compared.", "r²SCAN can give a metal moments that are too large, or that the real one lacks, and can choose the wrong order."], "caution": "Some of these results are doubtful; see the notes after them.", "values": {"formation_energy_eV_per_atom": -0.596, "energy_above_hull_meV_per_atom": 36, "cohesive_energy_eV_per_atom": 4.72, "band_gap_eV": 0.0, "states_at_fermi_level_per_eV_per_atom": 0.52, "unenhanced_sommerfeld_coefficient_mJ_per_K2_per_mol_of_atoms": 1.23, "density_g_per_cm3": 5.83, "volume_Å3_per_atom": 15.56, "magnetic_order": "ferromagnetic", "kind_of_order_is_decided_in_this_method": false, "net_moment_μB_per_formula_unit": 2.03, "dimensions_of_bonding": 3, "is_polar": false, "nearest_neighbours_Å": {"Pd–Al": 2.65, "Ti–Pd": 2.71, "Ti–Ti": 2.79, "Ti–Al": 2.8}, "neighbours": {"Ti1": "4 Ti at 2.79 Å and 8 Al (4 at 2.87 and 4 at 2.88 Å) [cuboctahedron]", "Ti2": "4 Pd (2 at 2.71 and 2 at 2.78 Å), 2 Ti at 2.79 Å and 6 Al (2 at 2.80 and 4 at 2.88 Å) [cuboctahedron]", "Pd": "4 Al (2 at 2.65 and 2 at 2.70 Å), 4 Ti (2 at 2.71 and 2 at 2.78 Å) and 4 Pd at 2.88 Å [cuboctahedron]", "Al1": "8 Ti (4 at 2.80 and 4 at 2.87 Å) and 4 Al at 2.86 Å [cuboctahedron]", "Al2": "4 Pd (2 at 2.65 and 2 at 2.70 Å), 2 Al at 2.86 Å and 6 Ti at 2.88 Å [cuboctahedron]"}, "lowest_mixture_of_other_formulas": [{"formula": "TiPdAl", "space_group": "P6_3/mmc", "share_of_atoms": 0.6, "formation_energy_eV_per_atom": -0.691, "structure_is_by_analogy": true}, {"formula": "Ti2PdAl3", "space_group": "P6_3/mmc", "share_of_atoms": 0.3, "formation_energy_eV_per_atom": -0.625, "structure_is_by_analogy": true}, {"formula": "Ti3Al", "space_group": "P6_3/mmc", "share_of_atoms": 0.1, "formation_energy_eV_per_atom": -0.296, "structure_is_from": "the Materials Project"}], "energy_above_that_mixture_meV_per_atom": 36}, "structure": {"cell": {"a": 4.045, "b": 4.084, "c": 15.073}, "sites": [["Ti", "2a", 0, 0, 0], ["Ti", "4j", 0.5, 0, 0.1275], ["Pd", "4i", 0, 0, 0.247], ["Al", "2c", 0.5, 0.5, 0], ["Al", "4j", 0.5, 0, 0.3655]], "relaxed_in": "r²SCAN", "before_relaxation": {"source": "a calculated one from the Alexandria database", "space_group": "Immm", "cell": {"a": 4.018, "b": 4.074, "c": 15.331}, "sites": [["Ti", "2a", 0, 0, 0], ["Ti", "4j", 0.5, 0, 0.1264], ["Pd", "4i", 0, 0, 0.2477], ["Al", "2c", 0.5, 0.5, 0], ["Al", "4j", 0.5, 0, 0.3671]]}}, "notes_on_the_results": {"notes": ["Another state ties with parallel spins, which are shown by convention.", "The magnetic order is undecided, since the lowest states are too close to rank with confidence."]}, "run_times": {"relaxation_and_ground_state": ["The learned potential PET-MAD, first guess at the structure, which DFT may not use (8 atoms): 16 s on 4 vCPUs (AMD EPYC).", "r²SCAN single point, 7 runs (8 atoms): from 7 s (243 k-points, light settings) to 27 s (243 k-points, spin-polarised, light settings) on 4 vCPUs (AMD EPYC), summing to 1.7 min.", "r²SCAN single point, 10 runs (spin-polarised): from 10 s (16 atoms, 144 k-points, light settings) to 55 s (32 atoms, 120 k-points, light settings) on 16 vCPUs (AMD EPYC), summing to 3.4 min.", "r²SCAN relaxation (8 atoms, 336 k-points, spin-polarised, 6 steps): 17 s on 16 vCPUs (AMD EPYC).", "r²SCAN single point (16 atoms, 144 k-points, spin-polarised, light settings): 15 s on 16 vCPUs (AMD EPYC).", "r²SCAN single point with band energies (8 atoms, 768 k-points, bands at 296 k-points, spin-polarised): 20 s on 16 vCPUs (AMD EPYC).", "Together these used 76 vCPU-minutes."]}}